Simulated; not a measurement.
{"formula": "Ga27As25N2", "space_group": "R3m", "property": "orbital make-up of the electronic states", "method": {"name": "r²SCAN, with Löwdin's projections of the states", "program": "our DFT code", "known_error": "In our tests on 61 crystals, our DFT code and VASP agreed within 0.05 eV on a centre and 1 point on a share nine times in ten, but another choice of orbitals often changes a share by 10 to 60% of itself, and typically moves a centre by 0.1 eV, or by 0.3 for an early metal's d and 0.7 for a metal's p."}, "notes": ["Our DFT code projects the states on free atoms' orbitals, made orthogonal by Löwdin's method, and our own script averages over energy, so counts and shares are approximate.", "A shell's centre is the mean energy of the middle 80% of its filled states, over all its element's atoms, and its marks are the means around their 10% and 90% points. Its count includes its share of the bonds, so a formally empty shell has one too.", "Energies are from the Fermi level, and states are counted down to −12 eV, or −17 for Ga 4s and As 4s. A shell may have gaps between its marks, so its centre is a mean and needn't be a level. Weight in a distant band can pull a mark far out, and the centre too.", "Densities of states are of both spins, and are converged to about 5%, except beside narrow peaks and in dips. Those at the Fermi level are averaged over about 0.1 eV, so beside a steep edge they take in its tail.", "The rest of the states lies in shells that aren't named, such as most elements' outer s, or in no orbital, as between the atoms."], "caution": "Some of these results are doubtful; see the notes after them.", "structure": {"cell": {"a": 11.838, "c": 28.997}, "sites": [["Ga", "3a", 0, 0, 0], ["Ga", "3a", 0, 0, 0.3213], ["Ga", "3a", 0, 0, 0.6545], ["Ga", "9b", 0.0952, 0.9048, 0.2267], ["Ga", "9b", 0.0951, 0.9049, 0.5591], ["Ga", "9b", 0.1112, 0.8888, 0.8888], ["Ga", "9b", 0.2229, 0.7771, 0.111], ["Ga", "9b", 0.2231, 0.7769, 0.4439], ["Ga", "9b", 0.2235, 0.7765, 0.7775], ["Ga", "18c", 0.001, 0.3337, 0.9995], ["As", "3a", 0, 0, 0.9166], ["As", "9b", 0.1096, 0.8904, 0.1412], ["As", "9b", 0.11, 0.89, 0.474], ["As", "9b", 0.1118, 0.8882, 0.8052], ["As", "9b", 0.2221, 0.7779, 0.6942], ["As", "9b", 0.2242, 0.7758, 0.3587], ["As", "9b", 0.2245, 0.7755, 0.0258], ["As", "18c", 0.0006, 0.3396, 0.9162], ["N", "3a", 0, 0, 0.2502], ["N", "3a", 0, 0, 0.5829]], "relaxed_in": "r²SCAN", "starting_structure": "a calculated one from the Open Quantum Materials Database"}, "values": {"filled_shells": {"Ga 4s": {"electrons_per_atom": 1.0, "centre_eV": -7.09, "lower_mark_eV": -12.1, "upper_mark_eV": -3.6}, "Ga 4p": {"electrons_per_atom": 1.7, "centre_eV": -4.2, "lower_mark_eV": -11.1, "upper_mark_eV": -1.3}, "As 4s": {"electrons_per_atom": 1.4, "centre_eV": -11.05, "lower_mark_eV": -12.9, "upper_mark_eV": -6.6}, "As 4p": {"electrons_per_atom": 3.6, "centre_eV": -3.06, "lower_mark_eV": -6.5, "upper_mark_eV": -1.0}, "N 2p": {"electrons_per_atom": 4.1, "centre_eV": -4.43, "lower_mark_eV": -6.8, "upper_mark_eV": -2.3}}, "states_at_the_fermi_level_per_eV_per_atom": 0.003, "mean_states_per_eV_per_atom_in_ranges_from_the_fermi_level": {"−1.5 to 0 eV": 0.3, "−0.3 to 0 eV": 0.071, "0 to 0.3 eV": 0.001, "0 to 1.5 eV": 0.036}, "shares_at_the_fermi_level_percent": {"As 4p": 81, "Ga 4p": 14, "N 2p": 2, "Ga 4s": 1, "the rest": 2}, "states_at_the_fermi_level_per_eV_per_atom_of_its_element": {"Ga 4s": 0.0, "Ga 4p": 0.001, "As 4s": 0.0, "As 4p": 0.004, "N 2p": 0.001}}, "ground_state": {"method": "r²SCAN", "program": "our DFT code", "energy_above_hull_meV_per_atom": 63, "magnetic_order": "none"}, "notes_on_the_results": {"notes": ["What a shell has below the lowest energy that is counted, as in the 2s bands of N, O and F, is left out, so its count can be short. That limit may run through a band here, so the marks and centres of Ga 4p may depend on it.", "Within 1.5 eV of the Fermi level the density of states, per eV and atom and averaged over about 0.1 eV, is highest (0.58) at the lower end of that range. Unaveraged, it is under 0.002, as in a gap or a very light band, from about −0.03 to +0.28 eV.", "The remaining notes are on the crystal's structure and ground state.", "The ground state's bands, in r²SCAN, touch or overlap only slightly, and that functional can close a real gap."]}, "run_times": {"this_property": ["Our DFT code, r²SCAN single point with density of states (54 atoms, 4×4×4 k-mesh, 7×7×7 k-mesh for the density of states): 18 min on 16 vCPUs (Intel Xeon)."]}}